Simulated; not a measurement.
{"formula": "OsAl2", "space_group": "I4/mmm", "property": "the formation energy and the cohesive energy", "method": {"name": "the RPA on formation and cohesion, starting from the crystal as relaxed in r²SCAN", "program": "VASP 6.6.1", "as_run": ["VASP calculated the energy by the RPA, with exact exchange, on r²SCAN's orbitals, for the structure that r²SCAN relaxed, and moved no atom."], "by_quantity": ["formation energy, cohesive energy: RPA"], "in_general": "Exact exchange plus correlation in the random-phase approximation (RPA), on r²SCAN's orbitals, for the relaxed crystal, its elements and most free atoms, without vibrations. It takes metals and magnets. In our tests it missed 41 measured formation enthalpies by 0.05 eV per atom on average, and r²SCAN by 0.07. Twelve light insulators' cohesive energies were 0.1 to 0.4 eV per atom below the measurements in Goldzak et al. (2022). VASP gives the exchange and correlation energies. In a second check, our DFT code repeats them for the crystal and most elements, but no free atom. Our own scripts combine and extrapolate runs with several cutoffs, k-meshes, boxes and frozen cores.", "caveats": ["The error is judged from the changes with the k-mesh and from tests against a second program. The cohesive energy's error also has an allowance for the free atoms, which is largest, and partly a guess, for an open d shell. Both errors leave out the RPA's own error.", "The RPA's orbitals, r²SCAN's and not PBEsol's, were chosen here partly because they matched measured energies and volumes slightly better, in tests that may have included this crystal."]}, "notes": ["VASP calculated the energy by the RPA, with exact exchange, on r²SCAN's orbitals, for the structure that r²SCAN relaxed, and moved no atom.", "The exact exchange has a correction for the frozen outer core of Al, from separate runs with and without those shells in the valence.", "The error is judged from the changes with the k-mesh and from tests against a second program. The cohesive energy's error also has an allowance for the free atoms, which is largest, and partly a guess, for an open d shell. Both errors leave out the RPA's own error. Between two forms of one formula the elements cancel, which usually leaves an error of 0.01 to 0.025 eV per atom. The calculations went as far as 216 k-points for OsAl₂, with reduced cutoffs on the finest mesh."], "values": {"formation_energy_by_the_RPA_in_eV_per_atom": -0.59, "cohesive_energy_by_the_RPA_in_eV_per_atom": 5.63}, "structure": {"cell": {"a": 3.157, "c": 8.31}, "sites": [["Os", "2a", 0, 0, 0], ["Al", "4e", 0, 0, 0.3387]], "relaxed_in": "r²SCAN", "starting_structure": "a calculated one from the Materials Project"}, "notes_on_the_results": {"notes": ["Formation energy by the RPA: −0.59 ± 0.03 eV per atom, from hcp Os (space group P6_3/mmc) and fcc Al (space group Fm-3m), whose energies were found beforehand. Solid Os and Al are as r²SCAN+rVV10 relaxed them.", "r²SCAN itself gives a formation energy of −0.632 eV per atom.", "Cohesive energy by the RPA: 5.63 ± 0.21 eV per atom, from free atoms, without zero-point motion. For comparison, it gives 8.7 ± 0.6 for hcp Os and 3.22 for fcc Al, in eV per atom.", "r²SCAN itself gives a cohesive energy of 5.73 eV per atom. On the same structure as the RPA, exact exchange alone gives 2.6 eV per atom. All of these leave out spin–orbit coupling, which lowers a free atom of Os, whose shell is open. That alone would make a measured cohesive energy lower."], "on_the_method": {"uncertainty_of_the_calculation": {"formation energy": "0.03 eV per atom", "cohesive energy": "0.21 eV per atom"}}}, "run_times": {"this_calculation": ["Choice of k-meshes: 1 s on 4 vCPUs (Intel Xeon).", "VASP, r²SCAN ground state (3 atoms, 18×18×18 k-mesh): 49 s on 16 vCPUs (AMD EPYC).", "VASP, RPA@r²SCAN total energy with its ground state (3 atoms, 3×3×3 k-mesh, 400 eV cutoff, all bands, 267 eV response cutoff): 94 s on 16 vCPUs (AMD EPYC).", "VASP, EXX@r²SCAN energy with its ground state, 2 runs (3 atoms, 4×4×4 k-mesh): 20 to 33 s each on 16 vCPUs (AMD EPYC).", "VASP, RPA@r²SCAN total energy at reduced cutoffs with its ground state, 3 runs (3 atoms, 320 eV cutoff, bands to 220 eV, 150 eV response cutoff): from 32 s (3×3×3 k-mesh) to 5.9 min (6×6×6 k-mesh) on 16 vCPUs, summing to 7.3 min.", "Together these used 2.8 vCPU-hours."]}}